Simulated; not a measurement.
{"formula": "Mg2Si2AsP3", "space_group": "C2", "property": "point defect", "of": {"defect": "C on As's site"}, "method": {"name": "r²SCAN supercell at one k-point, searched from several starting structures in PBEsol, corrected for its size, and set against HSE06's band edges", "program": "VASP 6.6.1, with our DFT code for the band edges and the permittivity, and pydefect 0.10.1 for the correction", "known_error": "Twenty-four acceptors' levels were 0.26 eV from measured ones on average, and mostly too deep; formation energies were 0.5 eV off for Schottky and Frenkel pairs, nearly all in halides, and a like calculation of neutral oxygen vacancies was 0.8 eV off."}, "notes": ["Charges from +1 to −1 were calculated, in a supercell of 48 atoms whose images lie 10.5 Å apart. There, at one mean-value k-point, away from Γ, VASP relaxed seven defect structures with PBEsol, and then, with r²SCAN, the best at each charge that the defect held. A relaxation stops, often at its first step in the second functional, once it is predicted to gain under 4 meV more in the first or 8 meV in the second, and that gain is counted. One that runs out of steps may have up to 50 meV left. The size correction (after Kumagai and Oba) uses a static permittivity of 10.2 to 10.6 by axis.", "Only the nearest neighbours are listed, so longer bonds may be left out.", "The remaining notes are on the crystal's structure and ground state.", "The gap in r²SCAN is typically 20 to 30% too narrow, by our tests."], "caution": "Some of these results are doubtful; see the notes after them.", "structure": {"cell": {"a": 11.771, "b": 5.752, "c": 5.788, "beta": 118.86}, "sites": [["Mg", "4c", 0.129, 0, 0.8723], ["Si", "4c", 0.127, 0.512, 0.3821], ["As", "2a", 0, 0.2937, 0], ["P", "2b", 0, 0.7171, 0.5], ["P", "4c", 0.2502, 0.2594, 0.7063]], "relaxed_in": "r²SCAN", "starting_structure": "a calculated one from the Open Quantum Materials Database"}, "values": {"host_band_gap_eV": 1.93, "stable_charges": [-1], "further_charges_may_be_stable": true, "transition_levels": [], "formation_energy_with_fermi_level_at_valence_band_top_eV": {"-1": 3.35}, "formation_energy_with_fermi_level_in_mid_gap_eV": 2.39, "growth_for_these_energies": {"favours_the_defect": "most", "chemical_potentials_from_elements_at_0_K_eV": {"C": -0.32, "As": -0.06}, "in_equilibrium_with": ["solid MgSiP₂ from the Materials Project", "solid Mg₃As₂ from the Materials Project", "solid MgAs₄ from the Materials Project", "solid SiC from the Materials Project"]}}, "ground_state": {"method": "r²SCAN", "program": "our DFT code", "energy_above_hull_meV_per_atom": 3, "magnetic_order": "none"}, "notes_on_the_results": {"notes": ["Aligned by the mean electrostatic potential, HSE06's valence-band top lies 0.29 eV below r²SCAN's, and its conduction-band bottom 0.07 eV above r²SCAN's, whose gap is 1.58 eV with the supercell's settings. Unless it is said below, a deep level stays put while those edges move, so its depth changes by that edge's shift.", "At a charge of −1, it has 2 Si at 1.85 Å and 2 Mg at 2.25 Å, where As had 2 Si at 2.35 Å and 2 Mg at 2.61 Å. At a charge of +1, it has 2 Si at 1.80 to 1.85 Å and 2 Mg at 2.24 Å, where As had 2 Si at 2.35 Å and 2 Mg at 2.61 Å, and 2 P atoms have moved 0.7 to 0.8 Å off their sites.", "These energies put the crystal 3 meV per atom above its competing phases of other formulas, which is within the functional's error, so it is taken as level with them, which narrows the chemical potentials' range or fixes them.", "At a charge of +1, but for the move of the valence-band top to HSE06's, holes are bound hardly more deeply than in the perfect crystal, if at all, and may lie on the host. So that charge isn't counted. Whether a charge more positive than −1 is stable isn't known, since that turns on an energy that this method can't give.", "These numbers aren't settled, and are only for information. With the Fermi level at the valence-band top, the formation energy came out at 2.85 eV at a charge of +1. Counted from the valence-band top, the runs put the level (+1/−1) at 0.25 eV."]}, "run_times": {"this_property": ["Our DFT code, r²SCAN single point (8 atoms, 60 k-points): 11 s on 4 vCPUs (AMD EPYC).", "Our DFT code, HSE06 single point with band energies (8 atoms, 60 k-points, bands at 4 k-points): 62 s on 16 vCPUs (AMD EPYC).", "Our DFT code, r²SCAN single point with band energies (8 atoms, 5×5×5 k-mesh, bands at 4 k-points): 10 s on 4 vCPUs (AMD EPYC).", "Our DFT code, r²SCAN DFPT Γ-point phonons, permittivity and Born charges with their ground state (8 atoms, 96 k-points, further k-points of its own for the field's response): 38 s on 16 vCPUs (AMD EPYC).", "pydefect, finite-size charge corrections, 8 runs: 2 to 3 s each on 4 vCPUs (AMD EPYC), summing to 21 s.", "Its runs, timed or not, include those on the perfect crystal, and any on an element, but not those behind its hull of competing phases."]}}